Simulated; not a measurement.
{"formula": "CuTaO3", "space_group": "Pnma", "property": "band gap under pressure", "method": {"name": "r²SCAN, from cells of slightly less and more volume with the shape and atoms relaxed, at 0 K", "program": "dft", "known_error": "In our tests of r²SCAN on nine mostly stiff crystals without moments, the gap's dE/d ln V was on average 1.0 eV from the measured one and its dE/dP 7 meV per GPa, though a soft crystal's error per GPa can be many times that."}, "notes": ["The slopes leave out spin–orbit coupling, which can change them.", "The remaining notes are on the crystal's structure and ground state.", "r²SCAN binds monovalent Cu in oxides too weakly against divalent Cu and the metal, by about 0.1 eV for each Cu atom in our test against measurement. So it makes Cu₂O unstable against CuO and Cu, though the real one is stable.", "r²SCAN puts Cu's and Ag's filled d levels too high, so such a compound's gap is typically 0.8 to 1.5 eV too narrow, and can close.", "With spin–orbit coupling a gap in r²SCAN is usually too narrow, so it needn't be nearer the real one than the gap without."], "caution": "Some of these results are doubtful; see the notes after them.", "values": {"gap_slope_with_pressure_meV_per_GPa": null, "gap_slope_with_log_volume_eV": null, "least_direct_gap_slope_with_log_volume_eV": null, "hydrostatic_bulk_modulus_GPa": 192}, "structure": {"cell": {"a": 5.602, "b": 7.701, "c": 5.2}, "sites": [["Cu", "4c", 0.07, 0.25, 0.4795], ["Ta", "4a", 0, 0, 0], ["O", "4c", 0.0209, 0.25, 0.1073], ["O", "8d", 0.2028, 0.0545, 0.6965]], "relaxed_in": "r²SCAN", "starting_structure": "a calculated one from the Open Quantum Materials Database"}, "ground_state": {"method": "r²SCAN", "program": "dft", "energy_above_hull_meV_per_atom": 102, "band_gap_eV": 0.97, "band_gap_with_spin_orbit_eV": 0.86, "magnetic_order": "none"}, "notes_on_the_results": {"notes": ["With 2% less and more volume (steps of 0.02 in ln V), and the shape and atoms relaxed, the pressure changes by +3.89 and −3.80 GPa, which is a bulk modulus of 192 GPa. Each 1% of volume changes a by 0.53%, b by 0.32% and c by 0.15%.", "The r²SCAN gap changes by −4 meV when squeezed and by −44 meV when stretched. Those make no single slope. The squeezed side alone gives a dE/d ln V of 0.20 eV and the stretched side −2.18, and neither counts as a result.", "The least direct gap changes by −33 meV when squeezed and by −70 meV when stretched. Those make no single slope. The squeezed side alone gives a dE/d ln V of 1.67 eV and the stretched side −3.50, and neither counts as a result.", "The remaining notes are on the crystal's structure and ground state.", "Another structure of this formula, one from the Materials Project in space group C2/m, lies 60 meV per atom below the crystal."]}, "run_times": {"this_property": ["r²SCAN relaxation in a fixed cell, 6 runs (20 atoms, 180 k-points): from 10 s (1 step) to 20 s (4 steps) on 16 vCPUs (AMD EPYC), summing to 1.7 min.", "r²SCAN single point with band energies, 3 runs (20 atoms): from 7 s (96 k-points, bands at 55 k-points) to 11 s (96 k-points, bands at 60 k-points) on 16 vCPUs (AMD EPYC), summing to 26 s.", "Together these used 34 vCPU-minutes."]}}